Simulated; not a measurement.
{"formula": "SiS2", "space_group": "P2_1/c", "property": "point defect", "of": {"defect": "N on S's site", "site": ["S", "4e", 0.2521, 0.1412, 0.4903]}, "method": {"name": "r²SCAN+rVV10 supercell at one k-point, searched from several starting structures in PBEsol, corrected for its size, and set against HSE06's band edges", "program": "VASP 6.6.1, with our DFT code for the band edges and the permittivity, and pydefect 0.10.1 for the correction", "known_error": "Twenty-four acceptors' levels were 0.26 eV from measured ones on average, and mostly too deep; formation energies were 0.5 eV off for Schottky and Frenkel pairs, nearly all in halides, and a like calculation of neutral oxygen vacancies was 0.8 eV off."}, "notes": ["Only the nearest neighbours are listed, so longer bonds may be left out.", "The remaining notes are on the crystal's structure and ground state.", "The gap in r²SCAN+rVV10 is typically 20 to 30% too narrow, by our tests."], "caution": "Some of these results are doubtful; see the notes after them.", "structure": {"cell": {"a": 6.192, "b": 7.814, "c": 5.843, "beta": 103.78}, "sites": [["Si", "4e", 0.1223, 0.1352, 0.1171], ["S", "4e", 0.2286, 0.6065, 0.5115], ["S", "4e", 0.2521, 0.1412, 0.4903]], "relaxed_in": "r²SCAN+rVV10", "starting_structure": "a calculated one from the Materials Project"}, "values": {"stable_charges": null, "transition_levels": null, "formation_energy_with_fermi_level_at_valence_band_top_eV": null, "formation_energy_with_fermi_level_in_mid_gap_eV": null}, "ground_state": {"method": "r²SCAN+rVV10", "program": "our DFT code", "energy_above_hull_meV_per_atom": 0, "magnetic_order": "none"}, "notes_on_the_results": {"notes": ["Charges from +1 to −1 were calculated, in a supercell of 48 atoms whose images lie 10.8 Å apart. There, at one mean-value k-point, away from Γ, VASP relaxed nine defect structures with PBEsol, and then, with r²SCAN+rVV10, the best at each charge that the defect held. A relaxation stops, often at its first step in the second functional, once it is predicted to gain under 4 meV more in the first or 8 meV in the second, and that gain is counted. One that runs out of steps may have up to 50 meV left. The size correction (after Kumagai and Oba) uses a static permittivity of 4.1 to 6.7 by axis. Of two sites it is on the one that is lowest at a charge of −1, by 0.66 eV in PBEsol. Its other charges were started only there, and on another site its levels may differ.", "The band edges are HSE06's, by our DFT code, 4.1 eV apart. Aligned by the mean electrostatic potential, HSE06's valence-band top lies 0.45 eV below r²SCAN+rVV10's, and its conduction-band bottom 0.25 eV above r²SCAN+rVV10's, whose gap is 3.38 eV with the supercell's settings. Unless it is said below, a deep level stays put while those edges move, so its depth changes by that edge's shift.", "The defect's levels aren't settled, since at a charge of +1 the whole cell rearranged. Started from the same rearrangement, the perfect supercell gains nothing that matters in PBEsol, so the rearrangement is the defect's own, and reaches too far for this cell.", "The study goes on without counting those runs of the defect, so none of the numbers below is settled. As the Fermi level rises through the gap, the defect's charge goes from 0 to −1. (0/−1) lies 1.24 eV above the valence-band top and 2.84 eV below the conduction-band bottom. A missing state could only deepen the acceptor level.", "At a charge of −1, it has 2 Si at 1.64 Å, where S had 2 Si at 2.13 Å, and lies 0.6 Å off the site. At a charge of 0, with one unpaired electron and 60% of the atoms' spin on one N, it has 2 Si at 1.68 Å, where S had 2 Si at 2.13 Å, and lies 0.9 Å off the site.", "Formation energy, not settled: 1.71 eV with the Fermi level in mid-gap (2.51 eV at the valence-band top and −0.33 eV at the conduction-band bottom), under the conditions of growth that favour the defect most, with chemical potentials, counted from the elements at 0 K, of −1.03 eV for N and −0.25 eV for S, in equilibrium with N₂ gas at 1000 K and 1 bar and solid Si₃N₄ from the Materials Project. Where the energy is below zero, the defect would form until it had moved the Fermi level.", "At a charge of 0 the defect can capture an electron from the conduction-band bottom, which frees 2.84 eV. Its luminescence isn't settled, since its levels aren't, so these numbers are only for information. The atoms then move, by 2.4 amu^½ Å in mass-weighted distance, and give 0.63 eV to phonons, so the emission peaks at 2.21 eV. Of that relaxation, 0.10 eV is the correction for the cell's size, mostly for the ions' polarisation beyond it. The motion and its forces are only those within the cell. By the forces that set off that motion, the phonons' mean energy is 59 meV, and so the Huang–Rhys factor is 11. That makes the band 0.45 eV wide at half its height in the cold, and 0.50 eV at 300 K. The two states' parabolas cross 1.9 eV up, which is the classical barrier to capture without light. Any error in HSE06's gap passes into these energies.", "At a charge of +1 at least one starting structure didn't settle, or rearranged the whole cell, and is left out.", "These further numbers aren't settled. Another state at a charge of +1 isn't counted, since the whole cell rearranged. If it is counted, then by r²SCAN+rVV10's own states, at +1, 0 and −1, the uncounted state at a charge of +1 misses being stable by 0.83 eV."]}, "run_times": {"this_property": ["Our DFT code, r²SCAN single point, 2 runs (12 atoms): 7 s (36 k-points) and 8 s (150 k-points) on 4 vCPUs.", "Our DFT code, r²SCAN single point with band energies, 3 runs (12 atoms): from 8 s (36 k-points, bands at 20 k-points) to 20 s (36 k-points, bands at 109 k-points) on 4 vCPUs (Intel Xeon), summing to 38 s.", "Our DFT code, HSE06 single point with band energies (12 atoms, 20 k-points, bands at 5 k-points): 48 s on 16 vCPUs (AMD EPYC).", "Our DFT code, r²SCAN DFPT Γ-point phonons, permittivity and Born charges with their ground state (12 atoms, 36 k-points, further k-points of its own for the field's response): 50 s on 4 vCPUs (Intel Xeon 6975P-C).", "pydefect, finite-size charge corrections, 11 runs: 2 to 3 s each on 4 vCPUs, summing to 23 s.", "Its runs, timed or not, include those on the perfect crystal, and any on an element, but not those behind its hull of competing phases."]}}